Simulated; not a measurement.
{"formula": "MgCo2Ge", "space_group": "Fm-3m", "property": "relaxed structure and formation energy", "method": {"name": "r²SCAN", "program": "dft", "known_error": "On magnetic metals in our tests, it missed measured formation enthalpies by 0.08 eV per atom and volumes by 2% on average. Its competing phases and elements may have used any of our builds. Put on one zero, their energies agreed within 0.13 meV per atom in nine of ten, but about one magnetic run in fifty ended in another state."}, "notes": ["A learned potential took the relaxation's first steps, and DFT finished it. No distortion of lower symmetry was looked for, except any that an order of spins or orbitals brings, so the crystal may be unstable against one.", "The hull is built from a list of measured and predicted phases of these elements, in the same method. Most of those were relaxed by a learned potential and then loosely by DFT, which in a few left the potential's cell as it was.", "In our tests the cohesive energies of 22 transition metals missed by 0.4 eV per atom on average, and a compound carries its elements' errors in proportion.", "The states at the Fermi level are averaged over about 0.1 eV.", "The formation energy is relative to hcp Mg, ferromagnetic fcc Co (lower in r²SCAN than its usual form) and diamond Ge.", "Our list of phases has no other structure of this formula, so none was compared.", "r²SCAN puts the magnetic metals Cr, Fe and Co too low in energy beside many of their compounds, so one that has been made can seem unstable, most of all where that element is among its competing phases. In our tests, the formation energies of CoSb, Co₂P, Zr₂Co, HfCo₂, FeGe, FeSi and Cr₃Si lay about 0.1 to 0.2 eV per atom above measured ones, but those of Pt's alloys with Cr or Fe (CrPt₃, FePt, FePt₃ and Fe₃Pt) lay about as far below.", "r²SCAN can give a metal moments that are too large, or that the real one lacks, and can choose the wrong order."], "caution": "Some of these results are doubtful; see the notes after them.", "structure": {"cell": {"a": 5.798}, "sites": [["Mg", "4a", 0, 0, 0], ["Co", "8c", 0.25, 0.25, 0.25], ["Ge", "4b", 0.5, 0.5, 0.5]], "relaxed_in": "r²SCAN", "before_relaxation": {"source": "a calculated one from the Alexandria database", "space_group": "Fm-3m", "cell": {"a": 5.818}, "sites": [["Mg", "4a", 0, 0, 0], ["Co", "8c", 0.25, 0.25, 0.25], ["Ge", "4b", 0.5, 0.5, 0.5]]}}, "values": {"formation_energy_eV_per_atom": -0.028, "energy_above_hull_meV_per_atom": 130, "cohesive_energy_eV_per_atom": 3.79, "band_gap_eV": 0.0, "states_at_fermi_level_per_eV_per_atom": 0.21, "unenhanced_sommerfeld_coefficient_mJ_per_K2_per_mol_of_atoms": 0.5, "density_g_per_cm3": 7.32, "volume_Å3_per_atom": 12.18, "magnetic_order": "antiferromagnetic", "kind_of_order_is_decided_in_this_method": true, "net_moment_μB_per_formula_unit": 0.0, "dimensions_of_bonding": 3, "is_polar": false, "nearest_neighbours_Å": {"Co–Ge": 2.51, "Mg–Co": 2.51}, "neighbours": {"Mg": "8 Co at 2.51 Å and 6 Ge at 2.90 Å", "Co": "4 Mg at 2.51 Å, 4 Ge at 2.51 Å and 6 Co at 2.90 Å", "Ge": "8 Co at 2.51 Å and 6 Mg at 2.90 Å"}, "lowest_mixture_of_other_formulas": [{"formula": "MgCoGe", "space_group": "P4/nmm", "share_of_atoms": 0.75, "formation_energy_eV_per_atom": -0.212, "structure_is_from": "the Materials Project"}, {"formula": "Co", "share_of_atoms": 0.25}], "energy_above_that_mixture_meV_per_atom": 130}, "notes_on_the_results": {"notes": ["The relaxed crystal is itself among the listed phases, one built by analogy.", "In its magnetic order, a distortion strains the crystal by up to 2.7%, which is averaged out in the structure that is given.", "Its electrons could fill whole bands, but these overlap the next by at least 1.21 eV."]}, "run_times": {"relaxation_and_ground_state": ["The learned potential PET-OMat, first guess at the structure, which DFT may not use (4 atoms): 8 s on 4 vCPUs (AMD EPYC).", "r²SCAN single point, 12 runs: from 4 s (4 atoms, 9×9×9 k-mesh, light settings) to 17 s (8 atoms, 864 k-points, spin-polarised) on 4 vCPUs, summing to 1.9 min.", "r²SCAN relaxation, 2 runs (4 atoms, 9×9×9 k-mesh, spin-polarised, 5 steps): 9 to 10 s each on 4 vCPUs.", "r²SCAN relaxation, 3 runs (spin-polarised): from 8 s (8 atoms, 392 k-points, 5 steps) to 13 s (4 atoms, 16×16×16 k-mesh, 4 steps) on 16 vCPUs (AMD EPYC), summing to 33 s.", "r²SCAN single point with band energies (8 atoms, 864 k-points, bands at 205 k-points, spin-polarised): 12 s on 16 vCPUs (AMD EPYC).", "Together these used 21 vCPU-minutes."]}}